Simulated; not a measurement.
{"formula": "AgP15", "space_group": "P-1", "property": "relaxed structure and formation energy", "method": {"name": "r²SCAN+rVV10", "program": "dft", "known_error": "On layered crystals in our tests, it missed measured formation enthalpies by 0.08 eV per atom and volumes by 1.9% on average. Its competing phases and elements may have used any of our builds. Put on one zero, their energies agreed within 0.13 meV per atom in nine of ten, but about one magnetic run in fifty ended in another state."}, "notes": ["The hull is built from a list of measured and predicted phases of these elements, in the same method. Most of those were relaxed by a learned potential and then loosely by DFT, which in a few left the potential's cell as it was.", "In our tests the cohesive energies of 22 transition metals missed by 0.4 eV per atom on average, and a compound carries its elements' errors in proportion.", "A label such as P1 counts that element's sites, in the structure's order.", "A crystal with this formula and space group has been made, but this one began from another, predicted structure, and needn't have the same arrangement of atoms.", "The formation energy is relative to fcc Ag and black P (measured enthalpies usually start from red P or else from white P, which lies higher).", "Our list of phases has no other structure of this formula, so none was compared.", "The relaxed crystal is itself among the listed phases, one from the Materials Project.", "The gap in r²SCAN+rVV10 is typically 20 to 30% too narrow, by our tests."], "caution": "Some of these results are doubtful; see the notes after them.", "values": {"formation_energy_eV_per_atom": -0.007, "energy_above_hull_meV_per_atom": 6, "cohesive_energy_eV_per_atom": 3.53, "band_gap_eV": 1.16, "gap_is_direct": false, "least_direct_gap_eV": 1.33, "density_g_per_cm3": 2.93, "volume_Å3_per_atom": 20.28, "magnetic_order": "none", "dimensions_of_bonding": 2, "is_polar": false, "nearest_neighbours_Å": {"P–P": 2.17, "Ag–P": 2.5}, "neighbours": {"Ag": "4 P at 2.50 to 2.68 Å [AgP₄, with angles of 99 to 131°]", "P1, P3, P6, P7, P8, P10, P13, P14 and P15": "3 P at 2.17 to 2.27 Å", "P2 and P9": "3 P at 2.23 to 2.31 Å and 1 Ag at 2.53 to 2.57 Å", "P4": "3 P (1 at 2.18, 1 at 2.20 and 1 at 2.22 Å) and 1 Ag at 2.68 Å", "P5 and P12": "3 P at 2.19 to 2.31 Å", "P11": "2 P at 2.17 and 2.18 Å (95° apart) and 1 Ag at 2.50 Å"}, "lowest_mixture_of_other_formulas": [{"formula": "P", "share_of_atoms": 0.708}, {"formula": "Ag3P11", "space_group": "Cm", "share_of_atoms": 0.292, "formation_energy_eV_per_atom": -0.044, "structure_is_from": "the Materials Project"}], "energy_above_that_mixture_meV_per_atom": 6}, "structure": {"cell": {"a": 6.986, "b": 8.995, "c": 11.191, "alpha": 100.17, "beta": 99.13, "gamma": 106.04}, "sites": [["Ag", "2i", 0.1679, 0.2753, 0.5007], ["P", "2i", 0.0568, 0.4526, 0.2276], ["P", "2i", 0.0398, 0.8372, 0.3475], ["P", "2i", 0.1099, 0.2362, 0.8539], ["P", "2i", 0.1206, 0.6518, 0.6434], ["P", "2i", 0.1682, 0.8271, 0.0722], ["P", "2i", 0.1813, 0.4949, 0.9027], ["P", "2i", 0.1966, 0.0772, 0.1479], ["P", "2i", 0.2447, 0.6856, 0.3464], ["P", "2i", 0.2684, 0.0797, 0.3506], ["P", "2i", 0.2797, 0.8824, 0.7757], ["P", "2i", 0.3668, 0.5487, 0.6286], ["P", "2i", 0.4112, 0.7758, 0.2101], ["P", "2i", 0.4591, 0.5674, 0.8263], ["P", "2i", 0.4489, -0.0021, 0.651], ["P", "2i", 0.4857, 0.1769, 0.095]], "relaxed_in": "r²SCAN+rVV10", "before_relaxation": {"source": "a calculated one from the Alexandria database", "space_group": "P-1", "cell": {"a": 7.355, "b": 9.197, "c": 11.839, "alpha": 102.21, "beta": 93.35, "gamma": 108.75}, "sites": [["Ag", "2i", 0.1352, 0.2832, 0.4823], ["P", "2i", 0.0377, 0.4528, 0.2134], ["P", "2i", 0.0521, 0.8337, 0.3616], ["P", "2i", 0.0992, 0.223, 0.8189], ["P", "2i", 0.1186, 0.6663, 0.6569], ["P", "2i", 0.1589, 0.8362, 0.0889], ["P", "2i", 0.1946, 0.4826, 0.8743], ["P", "2i", 0.2034, 0.0845, 0.1758], ["P", "2i", 0.2319, 0.6775, 0.3301], ["P", "2i", 0.2734, 0.0782, 0.361], ["P", "2i", 0.3018, 0.8846, 0.7882], ["P", "2i", 0.3328, 0.5586, 0.5995], ["P", "2i", 0.3883, 0.7767, 0.1958], ["P", "2i", 0.4425, 0.5519, 0.7721], ["P", "2i", 0.4685, 0.0047, 0.6657], ["P", "2i", 0.4852, 0.2, 0.122]]}}, "notes_on_the_results": {"notes": ["DFT reaches this structure both by itself and after a learned potential has taken the relaxation's first steps. No distortion of lower symmetry was looked for, except any that an order of spins or orbitals brings, so the crystal may be unstable against one.", "The crystal's relaxation moved far from the starting structure.", "The strongest bonds, judged by their lengths, form layers, and the shortest contact between those is P–P at 3.28 Å.", "No moments survive from a start with parallel spins.", "The band gap is indirect, from a point near k = (0.03, 0.33, 0.35) to the zone-boundary point k = (0.5, −0.5, 0). The least direct gap lies at a point near k = (0.38, −0.65, 0.01). Here k is in the reciprocal axes of the conventional cell."]}, "run_times": {"relaxation_and_ground_state": ["The learned potential PET-MAD, first guess at the structure, which DFT may not use (32 atoms): 23 s on 4 vCPUs (AMD EPYC).", "r²SCAN+rVV10 single point, 2 runs (32 atoms, 18 k-points, spin-polarised): 12 to 13 s each on 16 vCPUs (AMD EPYC).", "r²SCAN+rVV10 relaxation, 4 runs (32 atoms): from 13 s (12 k-points, 6 steps) to 26 s (18 k-points, 11 steps) on 16 vCPUs (AMD EPYC), summing to 77 s.", "r²SCAN+rVV10 single point with band energies, 5 runs (32 atoms, 18 k-points): from 11 s (bands at 15 k-points) to 28 s (bands at 82 k-points) on 16 vCPUs, summing to 1.7 min.", "Together these used 55 vCPU-minutes."]}}